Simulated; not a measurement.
{"formula": "Sr2Ir2Si", "space_group": "C2/c", "property": "relaxed structure and formation energy", "method": {"name": "r²SCAN", "program": "our DFT code", "known_error": "On alloys and other crystals with few anions or none in our tests, it missed measured formation enthalpies by 0.05 eV per atom and volumes by 1.5% on average. Its competing phases and elements may have used any of our builds. Put on one zero, their energies agreed within 0.13 meV per atom in nine of ten, but about one magnetic run in fifty ended in another state."}, "notes": ["A learned potential took the relaxation's first steps, and DFT finished it. No distortion of lower symmetry was looked for, except any that an order of spins or orbitals brings, so the crystal may be unstable against one.", "The values with spin–orbit coupling rest on a further run, with no atom moved. All the others leave it out. In our tests on six compounds, our DFT code and VASP differed by 0.01 eV per atom on average in the coupling's effect on the formation energy.", "The hull is built from a list of measured and predicted phases of these elements, in the same method. Most of those were relaxed by a learned potential and then loosely by DFT, which in a few left the potential's cell as it was.", "In our tests the cohesive energies of 22 transition metals missed by 0.4 eV per atom on average, and a compound carries its elements' errors in proportion.", "The states at the Fermi level are averaged over about 0.1 eV.", "The formation energy is relative to fcc Sr (ferromagnetic in r²SCAN, unlike the real metal; the moments lower that metal by about 8 meV per Sr atom), fcc Ir and diamond Si.", "Our list of phases has no other structure of this formula, so none was compared."], "structure": {"cell": {"a": 9.848, "b": 6.189, "c": 7.423, "beta": 100.05}, "sites": [["Sr", "8f", 0.1468, 0.1285, 0.1357], ["Ir", "8f", 0.1305, 0.36, 0.5099], ["Si", "4e", 0, 0.5555, 0.25]], "relaxed_in": "r²SCAN", "before_relaxation": {"source": "a calculated one from the Open Quantum Materials Database", "space_group": "C2/c", "cell": {"a": 9.929, "b": 6.213, "c": 7.47, "beta": 100.06}, "sites": [["Sr", "8f", 0.147, 0.128, 0.1368], ["Ir", "8f", 0.1306, 0.3602, 0.51], ["Si", "4e", 0, 0.5558, 0.25]]}}, "values": {"formation_energy_eV_per_atom": -0.63, "energy_above_hull_meV_per_atom": 9, "cohesive_energy_eV_per_atom": 5.13, "band_gap_eV": 0.0, "states_at_fermi_level_per_eV_per_atom": 0.29, "unenhanced_sommerfeld_coefficient_mJ_per_K2_per_mol_of_atoms": 0.69, "density_g_per_cm3": 8.76, "volume_Å3_per_atom": 22.27, "magnetic_order": "none", "formation_energy_with_spin_orbit_eV_per_atom": -0.611, "band_gap_with_spin_orbit_eV": 0.0, "states_at_fermi_level_with_spin_orbit_per_eV_per_atom": 0.28, "dimensions_of_bonding": 3, "is_polar": false, "nearest_neighbours_Å": {"Ir–Si": 2.43, "Sr–Ir": 3.09}, "neighbours": {"Sr": "6 Ir at 3.09 to 3.30 Å, 3 Si (1 at 3.20, 1 at 3.46 and 1 at 3.56 Å) and 3 Sr (1 at 3.45, 1 at 3.59 and 1 at 3.60 Å) [1 more Si at 3.98 Å]", "Ir": "2 Si at 2.43 and 2.44 Å (102° apart), 2 Ir at 2.75 and 3.08 Å and 6 Sr at 3.09 to 3.30 Å", "Si": "4 Ir (2 at 2.43 and 2 at 2.44 Å) and 6 Sr (2 at 3.20, 2 at 3.46 and 2 at 3.56 Å) [2 more Sr at 3.98 Å]"}, "shortest_distances_of_other_pairs_Å": {"Si–Si": 3.77}, "lowest_mixture_of_other_formulas": [{"formula": "SrIrSi", "space_group": "P4/nmm", "share_of_atoms": 0.6, "formation_energy_eV_per_atom": -0.824, "structure_is_from": "OQMD"}, {"formula": "SrIr", "space_group": "P6_3/mmc", "share_of_atoms": 0.4, "formation_energy_eV_per_atom": -0.361, "structure_is_by_analogy": true}], "energy_above_that_mixture_meV_per_atom": 9}, "notes_on_the_results": {"notes": ["The relaxed crystal is itself among the listed phases, one built by analogy with a form of Ca₂Ir₂Si.", "No lower state came from starting with parallel spins.", "It has no gap, as the valence and conduction bands overlap, by at least 0.66 eV.", "With spin–orbit coupling it has no gap, as the valence and conduction bands overlap by at least 0.56 eV. Without it there is none, as they overlap by at least 0.66 eV. The two overlaps come from different k-points, so a change in them needn't all be the coupling's."]}, "run_times": {"relaxation_and_ground_state": ["The learned potential PET-MAD, first guess at the structure, which DFT may not use (10 atoms): 13 s on 4 vCPUs (Intel Xeon).", "Our DFT code, r²SCAN single point, 2 runs (10 atoms): 12 s (144 k-points, light settings) and 13 s (48 k-points, spin-polarised) on 4 vCPUs (AMD EPYC).", "Our DFT code, r²SCAN single point, 3 runs (10 atoms): from 7 s (144 k-points, spin-polarised, light settings) to 13 s (400 k-points) on 16 vCPUs (AMD EPYC), summing to 30 s.", "Our DFT code, r²SCAN relaxation (10 atoms, 192 k-points, 6 steps): 14 s on 16 vCPUs (AMD EPYC).", "Our DFT code, r²SCAN single point with band energies, 2 runs (10 atoms, 192 k-points): 8 s (bands at 36 k-points) and 19 s (bands at 283 k-points) on 16 vCPUs (AMD EPYC).", "Our DFT code, r²SCAN single point with band energies (10 atoms, 192 k-points, bands at 10 k-points): 19 s on 4 vCPUs (AMD EPYC).", "Our DFT code, r²SCAN single point with density of states (10 atoms, 90 k-points, 720-point k-mesh for the density of states): 13 s on 16 vCPUs (AMD EPYC).", "Our DFT code, r²SCAN+SOC single point with density of states (10 atoms, 90 k-points, 720-point k-mesh for the density of states): 36 s on 16 vCPUs (AMD EPYC).", "Our DFT code, r²SCAN+SOC single point with band energies (10 atoms, 90 k-points, bands at 11 k-points): 14 s on 16 vCPUs (AMD EPYC).", "Together these used 40 vCPU-minutes."]}}